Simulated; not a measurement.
{"material": "Si/Si₀.₆₅₆₂₅Ge₀.₃₄₃₇₅ on Si₀.₇₅Ge₀.₂₅(001)", "family": "junctions of silicon, germanium and tin", "design": {"substrate": "Si0.75Ge0.25", "face": "001", "first": "Si", "second": "Si0.65625Ge0.34375"}, "junction": "Si/Si₀.₆₅₆₂₅Ge₀.₃₄₃₇₅ on Si₀.₇₅Ge₀.₂₅(001)", "substrate": "Si0.75Ge0.25", "face": "001", "method": "VASP. Each layer is strained to the substrate's lattice and relaxed in r²SCAN+rVV10. Its band edges are HSE06's, plus the shift that spin–orbit coupling gives the valence edge in r²SCAN. A superlattice of the two, relaxed in r²SCAN, lines them up. An alloy's conduction edge is the centre of its lowest unfolded valley. Its valence edge comes from the centre of its cell's three top levels, split again by the standard three-band formula, with its parents' calculated splitting under this strain and the cell's own strength of spin–orbit coupling.", "check_against_measurements": {"summary": "Against 19 measured junctions on (001), the barrier for holes missed by 0.10 eV on average, which passed narrowly. Most were measured by only one laboratory each, 17 have pure silicon as one side, and only three differ in tin, by up to 10%. The four barriers for electrons all join silicon to alloys with at most 35% germanium, so those in germanium-rich or tin alloys are unchecked, as are junctions of germanium with its tin alloys, the (110) face and the gaps.", "properties": {"barrier for holes": {"bar": "met", "least_change_taken_as_resolved": "0.2 eV"}, "barrier for electrons": {"bar": "missed, with only four measured junctions against the six needed, though those were 0.05 eV off on average", "least_change_taken_as_resolved": "0.2 eV"}}}, "limits": "The atoms are at rest and the interfaces abrupt. Each layer is taken as coherent and uniform, whether or not it could be grown so. This method's gaps are mostly too small, by up to about 0.3 eV in cubic III–V compounds, 0.5 in cubic II–VI ones and 0.9 in ZnO, so it can close a narrow gap that is really open. Against the centre of the top levels in cells of 256 atoms, in r²SCAN without spin–orbit coupling, an alloy's valence edge was mostly within 0.04 eV, but up to 0.12 too low in alloys of very unlike anions, whose highest, partly localised level lay up to 0.18 above it. The small cell also mixes the valleys, so the conduction edge can lie 0.3 eV above the cell's lowest level, and is then uncertain by about 0.1.", "definition": "A barrier is the step in energy that a carrier meets in passing from the first layer into the second, as the mean of the superlattice's two interfaces. For electrons it is the second layer's conduction edge less the first's, and for holes the first layer's valence edge less the second's.", "barriers_eV": {"HSE06": {"electrons": 0.271, "holes": -0.193}, "HSE06 with spin–orbit coupling": {"electrons": 0.271, "holes": -0.236}}, "alignment_as_calculated": "of type II, with electrons in the first layer and holes in the second, whose edges lie 0.72 eV apart", "first_layer": {"material": "Si", "cell": "four atoms", "unstrained_a_by_Vegards_law_A": 5.432, "mean_strain_in_plane_percent": 0.99, "strain_along_growth_axis_percent": -0.77, "mean_tensile_stress_in_plane_GPa": 1.8, "mean_bond_lengths_A": {"Si–Si": 2.362}, "band_gap_eV": {"HSE06": 0.964, "HSE06 with spin–orbit coupling": 0.961}, "HSE06_valleys_above_conduction_edge_eV": {"Δ": [0.16, 0.16, 0.0], "X": [0.31, 0.31, 0.16], "L": [1.12, 1.12, 1.12, 1.12], "Γ": [2.22]}, "r2SCAN_splitting_of_top_two_valence_bands_eV": 0.117, "structure_before_relaxing": {"cell_A": [[3.879, 0.0, 0.0], [0.0, 3.879, 0.0], [0.0, 0.0, 5.382]], "symbols": ["Si", "Si", "Si", "Si"], "positions_A": [[0.0, 0.0, 0.673], [1.94, 0.0, 2.018], [1.94, 1.94, 3.364], [0.0, 1.94, 4.709]]}, "structure_after_relaxing": {"cell_A": [[3.879, 0.0, 0.0], [0.0, 3.879, 0.0], [0.0, 0.0, 5.39]], "symbols": ["Si", "Si", "Si", "Si"], "positions_A": [[-0.0, 0.0, 0.674], [1.94, -0.0, 2.021], [1.94, 1.94, 3.369], [0.0, 1.94, 4.716]]}}, "second_layer": {"material": "Si0.65625Ge0.34375", "cell": "one special quasirandom structure of 32 atoms", "unstrained_a_by_Vegards_law_A": 5.507, "mean_strain_in_plane_percent": -0.38, "strain_along_growth_axis_percent": 0.07, "mean_tensile_stress_in_plane_GPa": -0.4, "mean_bond_lengths_A": {"Ge–Ge": 2.431, "Si–Ge": 2.389, "Si–Si": 2.356}, "band_gap_eV": {"HSE06": 1.042, "HSE06 with spin–orbit coupling": 0.996}, "HSE06_valleys_above_conduction_edge_eV": {"Δ": [0.0, 0.0, 0.02], "X": [0.1, 0.11, 0.11], "L": [0.67, 0.65, 0.65, 0.67], "Γ": [1.98]}, "splitting_of_top_two_valence_bands_from_its_parents_under_this_strain_eV": 0.031, "small_cells_own_highest_level_above_the_valence_edge_eV": -0.001, "structure_before_relaxing": {"cell_A": [[7.758, 0.0, 0.0], [0.0, 7.758, 0.0], [0.0, 0.0, 11.054]], "symbols": ["Si", "Si", "Si", "Ge", "Si", "Si", "Si", "Si", "Ge", "Ge", "Ge", "Si", "Ge", "Si", "Si", "Si", "Si", "Ge", "Ge", "Si", "Si", "Si", "Si", "Ge", "Ge", "Si", "Ge", "Si", "Si", "Si", "Ge", "Si"], "positions_A": [[0.0, 0.0, 0.691], [1.94, 0.0, 2.073], [1.94, 1.94, 3.454], [0.0, 1.94, 4.836], [0.0, 0.0, 6.218], [1.94, 0.0, 7.599], [1.94, 1.94, 8.981], [0.0, 1.94, 10.363], [0.0, 3.879, 0.691], [1.94, 3.879, 2.073], [1.94, 5.819, 3.454], [0.0, 5.819, 4.836], [0.0, 3.879, 6.218], [1.94, 3.879, 7.599], [1.94, 5.819, 8.981], [0.0, 5.819, 10.363], [3.879, 0.0, 0.691], [5.819, 0.0, 2.073], [5.819, 1.94, 3.454], [3.879, 1.94, 4.836], [3.879, 0.0, 6.218], [5.819, 0.0, 7.599], [5.819, 1.94, 8.981], [3.879, 1.94, 10.363], [3.879, 3.879, 0.691], [5.819, 3.879, 2.073], [5.819, 5.819, 3.454], [3.879, 5.819, 4.836], [3.879, 3.879, 6.218], [5.819, 3.879, 7.599], [5.819, 5.819, 8.981], [3.879, 5.819, 10.363]]}, "structure_after_relaxing": {"cell_A": [[7.758, 0.0, 0.0], [0.0, 7.758, 0.0], [0.0, 0.0, 11.022]], "symbols": ["Si", "Si", "Si", "Ge", "Si", "Si", "Si", "Si", "Ge", "Ge", "Ge", "Si", "Ge", "Si", "Si", "Si", "Si", "Ge", "Ge", "Si", "Si", "Si", "Si", "Ge", "Ge", "Si", "Ge", "Si", "Si", "Si", "Ge", "Si"], "positions_A": [[0.033, 0.007, 0.656], [1.944, 0.021, 2.046], [1.969, 1.904, 3.448], [0.029, 1.909, 4.83], [0.003, -0.021, 6.23], [1.94, -0.007, 7.578], [1.919, 1.933, 8.924], [0.001, 1.915, 10.291], [-0.018, 3.873, 0.658], [1.939, 3.859, 2.097], [1.94, 5.859, 3.478], [0.0, 5.847, 4.858], [0.01, 3.901, 6.231], [1.963, 3.885, 7.609], [1.946, 5.826, 8.951], [0.028, 5.843, 10.318], [3.848, -0.02, 0.673], [5.816, -0.008, 2.016], [5.788, 1.953, 3.447], [3.85, 1.934, 4.851], [3.875, 0.006, 6.215], [5.818, 0.02, 7.552], [5.84, 1.925, 8.923], [3.879, 1.91, 10.296], [3.897, 3.902, 0.674], [5.82, 3.887, 2.068], [5.818, 5.805, 3.477], [3.879, 5.823, 4.879], [3.867, 3.872, 6.216], [5.794, 3.858, 7.583], [5.812, 5.833, 8.951], [3.851, 5.848, 10.323]]}}, "superlattice_before_relaxing": {"cell_A": [[7.758, 0.0, 0.0], [0.0, 7.758, 0.0], [0.0, 0.0, 32.703]], "symbols": ["Si", "Si", "Si", "Si", "Si", "Si", "Si", "Si", "Si", "Si", "Si", "Si", "Si", "Si", "Si", "Si", "Si", "Si", "Si", "Si", "Si", "Si", "Si", "Si", "Si", "Si", "Si", "Si", "Si", "Si", "Si", "Si", "Si", "Si", "Si", "Si", "Si", "Si", "Si", "Si", "Si", "Si", "Si", "Si", "Si", "Si", "Si", "Si", "Si", "Si", "Si", "Ge", "Si", "Si", "Si", "Si", "Ge", "Ge", "Ge", "Si", "Ge", "Si", "Si", "Si", "Si", "Ge", "Ge", "Si", "Si", "Si", "Si", "Ge", "Ge", "Si", "Ge", "Si", "Si", "Si", "Ge", "Si", "Si", "Si", "Si", "Ge", "Ge", "Ge", "Ge", "Si", "Si", "Ge", "Ge", "Si", "Ge", "Si", "Ge", "Si"], "positions_A": [[0.0, 0.0, 0.674], [1.94, 0.0, 2.021], [1.94, 1.94, 3.369], [0.0, 1.94, 4.716], [0.0, 0.0, 6.064], [1.94, 0.0, 7.411], [1.94, 1.94, 8.759], [0.0, 1.94, 10.106], [0.0, 0.0, 11.454], [1.94, 0.0, 12.801], [1.94, 1.94, 14.149], [0.0, 1.94, 15.497], [0.0, 3.879, 0.674], [1.94, 3.879, 2.021], [1.94, 5.819, 3.369], [0.0, 5.819, 4.716], [0.0, 3.879, 6.064], [1.94, 3.879, 7.411], [1.94, 5.819, 8.759], [0.0, 5.819, 10.106], [0.0, 3.879, 11.454], [1.94, 3.879, 12.801], [1.94, 5.819, 14.149], [0.0, 5.819, 15.497], [3.879, 0.0, 0.674], [5.819, 0.0, 2.021], [5.819, 1.94, 3.369], [3.879, 1.94, 4.716], [3.879, 0.0, 6.064], [5.819, 0.0, 7.411], [5.819, 1.94, 8.759], [3.879, 1.94, 10.106], [3.879, 0.0, 11.454], [5.819, 0.0, 12.801], [5.819, 1.94, 14.149], [3.879, 1.94, 15.497], [3.879, 3.879, 0.674], [5.819, 3.879, 2.021], [5.819, 5.819, 3.369], [3.879, 5.819, 4.716], [3.879, 3.879, 6.064], [5.819, 3.879, 7.411], [5.819, 5.819, 8.759], [3.879, 5.819, 10.106], [3.879, 3.879, 11.454], [5.819, 3.879, 12.801], [5.819, 5.819, 14.149], [3.879, 5.819, 15.497], [0.033, 0.007, 16.827], [1.944, 0.021, 18.216], [1.969, 1.904, 19.619], [0.029, 1.909, 21.0], [0.003, 7.737, 22.401], [1.94, 7.751, 23.748], [1.919, 1.933, 25.094], [0.001, 1.915, 26.461], [7.741, 3.873, 16.828], [1.939, 3.859, 18.267], [1.94, 5.859, 19.649], [0.0, 5.847, 21.028], [0.01, 3.901, 22.402], [1.963, 3.885, 23.779], [1.946, 5.826, 25.122], [0.028, 5.843, 26.489], [3.848, 7.738, 16.843], [5.816, 7.75, 18.186], [5.788, 1.953, 19.617], [3.85, 1.934, 21.022], [3.875, 0.006, 22.385], [5.818, 0.02, 23.722], [5.84, 1.925, 25.094], [3.879, 1.91, 26.466], [3.897, 3.902, 16.845], [5.82, 3.887, 18.238], [5.818, 5.805, 19.648], [3.879, 5.823, 21.049], [3.867, 3.872, 22.386], [5.794, 3.858, 23.753], [5.812, 5.833, 25.122], [3.851, 5.848, 26.494], [0.033, 0.007, 27.849], [1.944, 0.021, 29.238], [1.969, 1.904, 30.641], [0.029, 1.909, 32.022], [7.741, 3.873, 27.85], [1.939, 3.859, 29.289], [1.94, 5.859, 30.671], [0.0, 5.847, 32.05], [3.848, 7.738, 27.865], [5.816, 7.75, 29.208], [5.788, 1.953, 30.639], [3.85, 1.934, 32.044], [3.897, 3.902, 27.867], [5.82, 3.887, 29.26], [5.818, 5.805, 30.669], [3.879, 5.823, 32.071]]}, "superlattice_after_relaxing": {"cell_A": [[7.758, 0.0, 0.0], [0.0, 7.758, 0.0], [0.0, 0.0, 32.703]], "symbols": ["Si", "Si", "Si", "Si", "Si", "Si", "Si", "Si", "Si", "Si", "Si", "Si", "Si", "Si", "Si", "Si", "Si", "Si", "Si", "Si", "Si", "Si", "Si", "Si", "Si", "Si", "Si", "Si", "Si", "Si", "Si", "Si", "Si", "Si", "Si", "Si", "Si", "Si", "Si", "Si", "Si", "Si", "Si", "Si", "Si", "Si", "Si", "Si", "Si", "Si", "Si", "Ge", "Si", "Si", "Si", "Si", "Ge", "Ge", "Ge", "Si", "Ge", "Si", "Si", "Si", "Si", "Ge", "Ge", "Si", "Si", "Si", "Si", "Ge", "Ge", "Si", "Ge", "Si", "Si", "Si", "Ge", "Si", "Si", "Si", "Si", "Ge", "Ge", "Ge", "Ge", "Si", "Si", "Ge", "Ge", "Si", "Ge", "Si", "Ge", "Si"], "positions_A": [[-0.004, -0.02, 0.711], [1.945, -0.005, 2.037], [1.941, 1.938, 3.378], [-0.0, 1.94, 4.721], [-0.001, -0.001, 6.065], [1.939, -0.0, 7.413], [1.939, 1.941, 8.757], [-0.001, 1.942, 10.101], [0.002, 0.0, 11.439], [1.938, 0.001, 12.785], [1.939, 1.938, 14.134], [0.001, 1.915, 15.479], [0.009, 3.896, 0.698], [1.945, 3.882, 2.039], [1.946, 5.818, 3.385], [-0.002, 5.817, 4.719], [-0.0, 3.879, 6.066], [1.939, 3.879, 7.411], [1.94, 5.816, 8.756], [-0.0, 5.816, 10.1], [-0.003, 3.879, 11.45], [1.938, 3.879, 12.792], [1.936, 5.822, 14.131], [0.007, 5.846, 15.487], [3.881, 0.002, 0.683], [5.812, 0.001, 2.04], [5.817, 1.943, 3.377], [3.879, 1.94, 4.724], [3.88, 0.001, 6.07], [5.819, 0.0, 7.413], [5.819, 1.94, 8.757], [3.88, 1.942, 10.102], [3.878, -0.001, 11.441], [5.821, -0.001, 12.778], [5.821, 1.926, 14.135], [3.879, 1.917, 15.472], [3.869, 3.875, 0.67], [5.812, 3.877, 2.02], [5.812, 5.814, 3.375], [3.881, 5.817, 4.73], [3.879, 3.877, 6.07], [5.82, 3.878, 7.412], [5.819, 5.817, 8.756], [3.88, 5.816, 10.101], [3.883, 3.88, 11.453], [5.821, 3.881, 12.806], [5.823, 5.834, 14.141], [3.874, 5.844, 15.468], [0.03, 0.005, 16.852], [1.953, 0.02, 18.22], [1.972, 1.905, 19.622], [0.031, 1.908, 21.004], [0.003, 7.737, 22.403], [1.939, 7.751, 23.75], [1.919, 1.932, 25.093], [0.001, 1.915, 26.455], [7.737, 3.877, 16.853], [1.946, 3.862, 18.272], [1.948, 5.86, 19.656], [0.0, 5.848, 21.028], [0.011, 3.902, 22.403], [1.964, 3.886, 23.782], [1.946, 5.826, 25.121], [0.029, 5.843, 26.484], [3.851, 7.758, 16.829], [5.808, 7.755, 18.197], [5.785, 1.954, 19.63], [3.849, 1.935, 21.032], [3.875, 0.007, 22.392], [5.819, 0.021, 23.723], [5.84, 1.925, 25.092], [3.879, 1.908, 26.464], [3.902, 3.884, 16.839], [5.813, 3.886, 18.251], [5.811, 5.807, 19.655], [3.879, 5.823, 21.062], [3.867, 3.872, 22.394], [5.795, 3.859, 23.755], [5.812, 5.834, 25.121], [3.849, 5.85, 26.492], [0.033, 0.007, 27.839], [1.936, 0.022, 29.236], [1.962, 1.904, 30.64], [0.023, 1.932, 32.031], [7.742, 3.872, 27.842], [1.938, 3.856, 29.283], [1.932, 5.856, 30.664], [0.0, 5.824, 32.062], [3.847, 7.738, 27.868], [5.823, 7.749, 29.205], [5.793, 1.956, 30.629], [3.856, 1.931, 32.026], [3.896, 3.903, 27.861], [5.822, 3.888, 29.249], [5.826, 5.802, 30.662], [3.879, 5.824, 32.045]]}, "run_times": ["r²SCAN+rVV10 relaxation of a strained layer in VASP, 2 runs (4 to 32 atoms): 111 to 1,042 s each on 16 vCPUs (AMD EPYC, Intel Xeon).", "r²SCAN and HSE06 levels of a strained layer in VASP, 2 runs (4 to 32 atoms): 34 to 1,163 s each on 16 vCPUs (Intel Xeon).", "r²SCAN levels of a strained layer, without and with spin–orbit coupling, in VASP, 2 runs (4 to 32 atoms): 35 to 410 s each on 16 vCPUs (Intel Xeon).", "r²SCAN relaxation of the superlattice in VASP (96 atoms): 424 s on 60 vCPUs (Intel Xeon)."]}